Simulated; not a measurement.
{"series": "The ions of MO(OMe)3, in the gas", "what_changes": "the central atom, M", "about": "These values are gathered from the members' own records, and the series may have further members that aren't given here. A pair of members is compared in the methods that have both. The methods disagree on it if two put it in opposite orders, each by more than any stated margin, and it's otherwise too close to tell if one is within that margin. Signs are counted likewise. A percentage is null where the mean size is within the margin. Agreement between methods doesn't show that they're right.", "quantities": [{"quantity": "the vertical ionisation energy, in eV", "methods_and_checks": ["Single points in PySCF, in a triple-zeta basis with diffuse functions (quadruple zeta for CCSD(T)), on ωB97X-D3(BJ) structures, with a shared spin–orbit shift and, unless the value is vertical, zero-point energy. A member may never have been made. The check that follows covers only the members that are marked as within it. On 24 measured vertical ionisation energies of transition metals' compounds (d⁰ and d¹⁰ halides and oxides, metallocenes and two carbonyls), ωB97M-V is off by a mean of 0.22 eV (2.3%), which passes the limit of 5% that was set beforehand, as do its trends."], "members": [{"member": "VO(OMe)3", "note": "In the reference determinant of B2GP-PLYP-D3(BJ), VO(OMe)3⁺ at the neutral's structure is a mixture of spins (⟨S²⟩ is 1.07, against 0.75 for a pure doublet), which makes B2GP-PLYP-D3(BJ) less sure.", "ωB97M-V": 10.0, "PBE0-D3(BJ)": 9.56, "r²SCAN-D4": 9.22, "B2GP-PLYP-D3(BJ)": 10.07}, {"member": "NbO(OMe)3", "ωB97M-V": 10.29, "PBE0-D3(BJ)": 9.73, "r²SCAN-D4": 9.32, "B2GP-PLYP-D3(BJ)": 10.17}, {"member": "TaO(OMe)3", "ωB97M-V": 10.4, "PBE0-D3(BJ)": 9.81, "r²SCAN-D4": 9.39, "B2GP-PLYP-D3(BJ)": 10.14}], "agreement": {"margin": 0.05, "all methods": {"on_each_member's_sign": {"agree": 3, "disagree": 0}, "on_each_pair's_order": {"agree": 2, "disagree": 0, "too_close_to_tell": 1}}, "PBE0-D3(BJ) against ωB97M-V": {"on_each_member's_sign": {"agree": 3, "disagree": 0}, "on_each_pair's_order": {"agree": 3, "disagree": 0}, "mean_difference": -0.53, "mean_absolute_difference_as_percent_of_the_mean_size": 5.2, "mean_absolute_difference_in_changes_between_members_as_percent_of_their_mean_size": 37.5}, "r²SCAN-D4 against ωB97M-V": {"on_each_member's_sign": {"agree": 3, "disagree": 0}, "on_each_pair's_order": {"agree": 3, "disagree": 0}, "mean_difference": -0.92, "mean_absolute_difference_as_percent_of_the_mean_size": 9.0, "mean_absolute_difference_in_changes_between_members_as_percent_of_their_mean_size": 57.5}, "B2GP-PLYP-D3(BJ) against ωB97M-V": {"on_each_member's_sign": {"agree": 3, "disagree": 0}, "on_each_pair's_order": {"agree": 2, "disagree": 0, "too_close_to_tell": 1}, "mean_difference": -0.103, "mean_absolute_difference_as_percent_of_the_mean_size": 1.5, "mean_absolute_difference_in_changes_between_members_as_percent_of_their_mean_size": 82.5}}}, {"quantity": "the adiabatic ionisation energy, in eV", "methods_and_checks": ["Single points in PySCF, in a triple-zeta basis with diffuse functions (quadruple zeta for CCSD(T)), on ωB97X-D3(BJ) structures, with a shared spin–orbit shift and, unless the value is vertical, zero-point energy. A member may never have been made. Each ion has the lowest form that any start reached. Other isomers weren't searched for, and may lie lower. The check that follows covers only the members that are marked as within it. On 23 measured adiabatic ionisation energies of transition metals' compounds (small oxides, carbonyls, Cp compounds and three monofluorides), ωB97M-V is off by a mean of 0.22 eV (2.9%), which passes the limit of 5% that was set beforehand, as do its trends."], "members": [{"member": "VO(OMe)3", "ωB97M-V": 9.51, "PBE0-D3(BJ)": 9.35, "r²SCAN-D4": 9.21, "B2GP-PLYP-D3(BJ)": 9.43}, {"member": "NbO(OMe)3", "ωB97M-V": 9.5, "PBE0-D3(BJ)": 9.33, "r²SCAN-D4": 9.26, "B2GP-PLYP-D3(BJ)": 9.62}, {"member": "TaO(OMe)3", "ωB97M-V": 9.31, "PBE0-D3(BJ)": 9.17, "r²SCAN-D4": 9.13, "B2GP-PLYP-D3(BJ)": 9.42}], "agreement": {"margin": 0.05, "all methods": {"on_each_member's_sign": {"agree": 3, "disagree": 0}, "on_each_pair's_order": {"agree": 1, "disagree": 0, "too_close_to_tell": 2}}, "PBE0-D3(BJ) against ωB97M-V": {"on_each_member's_sign": {"agree": 3, "disagree": 0}, "on_each_pair's_order": {"agree": 2, "disagree": 0, "too_close_to_tell": 1}, "mean_difference": -0.157, "mean_absolute_difference_as_percent_of_the_mean_size": 1.7, "mean_absolute_difference_in_changes_between_members_as_percent_of_their_mean_size": 15.0}, "r²SCAN-D4 against ωB97M-V": {"on_each_member's_sign": {"agree": 3, "disagree": 0}, "on_each_pair's_order": {"agree": 2, "disagree": 0, "too_close_to_tell": 1}, "mean_difference": -0.24, "mean_absolute_difference_as_percent_of_the_mean_size": 2.5, "mean_absolute_difference_in_changes_between_members_as_percent_of_their_mean_size": 60.0}, "B2GP-PLYP-D3(BJ) against ωB97M-V": {"on_each_member's_sign": {"agree": 3, "disagree": 0}, "on_each_pair's_order": {"agree": 1, "disagree": 0, "too_close_to_tell": 2}, "mean_difference": 0.05, "mean_absolute_difference_as_percent_of_the_mean_size": 1.1, "mean_absolute_difference_in_changes_between_members_as_percent_of_their_mean_size": 100.0}}}, {"quantity": "the adiabatic electron affinity, in eV", "methods_and_checks": ["Single points in PySCF, in a triple-zeta basis with diffuse functions (quadruple zeta for CCSD(T)), on ωB97X-D3(BJ) structures, with a shared spin–orbit shift and, unless the value is vertical, zero-point energy. A member may never have been made. Each ion has the lowest form that any start reached. Other isomers weren't searched for, and may lie lower. The check that follows covers only the members that are marked as within it. On 36 measured adiabatic electron affinities of transition metals' compounds (mostly oxides and carbonyls, with only two halides), ωB97M-V is off by a mean of 0.20 eV (9.8%), which passes the limit of 12% that was set beforehand, as do its trends."], "members": [{"member": "VO(OMe)3", "ωB97M-V": 1.62, "PBE0-D3(BJ)": 1.4, "r²SCAN-D4": 1.0, "B2GP-PLYP-D3(BJ)": 0.81}, {"member": "NbO(OMe)3", "ωB97M-V": 0.07, "PBE0-D3(BJ)": 0.04, "r²SCAN-D4": 0.05, "B2GP-PLYP-D3(BJ)": -0.14}, {"member": "TaO(OMe)3", "note": "In ωB97M-V the anion lies above the neutral and a free electron, so it's at best metastable.", "ωB97M-V": -0.25, "PBE0-D3(BJ)": -0.27, "r²SCAN-D4": -0.22, "B2GP-PLYP-D3(BJ)": -0.38}], "agreement": {"margin": 0.05, "all methods": {"on_each_member's_sign": {"agree": 2, "disagree": 1}, "on_each_pair's_order": {"agree": 3, "disagree": 0}}, "PBE0-D3(BJ) against ωB97M-V": {"on_each_member's_sign": {"agree": 2, "disagree": 0, "too_close_to_tell": 1}, "on_each_pair's_order": {"agree": 3, "disagree": 0}, "mean_difference": -0.09, "mean_absolute_difference_as_percent_of_the_mean_size": 13.9, "mean_absolute_difference_in_changes_between_members_as_percent_of_their_mean_size": 10.7}, "r²SCAN-D4 against ωB97M-V": {"on_each_member's_sign": {"agree": 2, "disagree": 0, "too_close_to_tell": 1}, "on_each_pair's_order": {"agree": 3, "disagree": 0}, "mean_difference": -0.203, "mean_absolute_difference_as_percent_of_the_mean_size": 34.5, "mean_absolute_difference_in_changes_between_members_as_percent_of_their_mean_size": 34.8}, "B2GP-PLYP-D3(BJ) against ωB97M-V": {"on_each_member's_sign": {"agree": 2, "disagree": 1}, "on_each_pair's_order": {"agree": 3, "disagree": 0}, "mean_difference": -0.383, "mean_absolute_difference_as_percent_of_the_mean_size": 59.3, "mean_absolute_difference_in_changes_between_members_as_percent_of_their_mean_size": 36.4}}}, {"quantity": "the peak of the total cross section for ionisation by electrons, in Å²", "methods_and_checks": ["The binary-encounter-Bethe (BEB) model, on PySCF's Hartree–Fock orbitals with its threshold moved to DFT's ionisation energy, or on G₀W₀'s levels from ωB97X-D3(BJ). Both have core potentials beyond Ne. On 1 measured peak cross section of a transition metal's compound, BEB on Hartree–Fock's levels is off by 0.30 Å² (2.0%), but that is too few to judge."], "members": [{"member": "VO(OMe)3", "BEB on Hartree–Fock's levels": 16.5, "BEB on G₀W₀'s levels": 19.6}, {"member": "NbO(OMe)3", "BEB on Hartree–Fock's levels": 17.4, "BEB on G₀W₀'s levels": 20.6}, {"member": "TaO(OMe)3", "BEB on Hartree–Fock's levels": 17.4, "BEB on G₀W₀'s levels": 20.5}], "agreement": {"BEB on G₀W₀'s levels against BEB on Hartree–Fock's levels": {"on_each_member's_sign": {"agree": 3, "disagree": 0}, "on_each_pair's_order": {"agree": 2, "disagree": 0, "too_close_to_tell": 1}, "mean_difference": 3.13, "mean_absolute_difference_as_percent_of_the_mean_size": 18.3, "mean_absolute_difference_in_changes_between_members_as_percent_of_their_mean_size": 11.1}}}, {"quantity": "the mean static electronic polarisability, in Å³", "methods_and_checks": ["ωB97M-V without its VV10 term, in PySCF, with all electrons in x2c-TZVPPall and diffuse functions. The polarisability is the electronic part alone, from the dipole in small static fields. The check that follows covers only the members that are marked as within it. On 16 measured polarisabilities (of hydrides, halides, three metallocenes and OsO4), ωB97M-V is off by a mean of 0.31 Å³ (3.6%), which passes the limit of 6% that was set beforehand, as do its trends."], "members": [{"member": "VO(OMe)3", "ωB97M-V": 13.9}, {"member": "NbO(OMe)3", "ωB97M-V": 14.3}, {"member": "TaO(OMe)3", "ωB97M-V": 14.0}]}]}